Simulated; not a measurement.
{"subject": "Segregation of N to the coincidence interface of Ru(0001) with bcc Ta(110)", "series": ["Guests at the coincidence interface of Ru(0001) with bcc Ta(110), in which the guest changes", "N at the interfaces of Ru (hcp), in which the other material or the faces that meet changes"], "method": "Plane-wave PAW r²SCAN, at a cutoff of 510 eV, with no spin–orbit coupling, zero-point energy or entropy. The periodic cell has 124 sites and one guest for every 0.76 nm² of the interface, 8.1 Å from its images. Its size is fixed, and its second interface, whose atoms are held, is 15.1 Å away across the Ru. The learned potential PET-MAD proposed forms at the interface from 72 starts. r²SCAN relaxed 6 of those forms, mostly the likeliest to be lowest. The perfect crystal, in a cell of 96 sites, was searched likewise. The starts had the guest both on sites and in holes, and an atom that it replaces goes to the perfect crystal. A guest beside a vacancy wasn't tried, and a large one may lie lower there. Nor was it tried on the sites of the Ta or inside that, where it may lie lower. Relaxations ran to 0.015 eV/Å, looser than the program's default, on 5 k-points with a Gaussian smearing of 0.25 eV. Each energy is a single point on 31 k-points, at a smearing of 0.15 eV, with a search for lower electronic states, extrapolated to no smearing. In those the program solves a few k-points and interpolates to the rest, which isn't its default, and the search's trials take a coarser mesh. The other cells' meshes are about as dense. The other methods are such single points on r²SCAN's lowest structures, scaled to their own volume of Ru: PBEsol (480 eV, lengths × 0.9954) and RPBE (480 eV, lengths × 1.0116). Neighbours are an element's atoms up to 1.25 times as far as its nearest. A segregation energy is a form's energy less that of the guest's lowest form in the perfect crystal, so a negative one means that the interface binds it. Whether the guest would dissolve or precipitate isn't tested.", "known_errors": "In our tests on 6 cases at interfaces, twice the area moved the lowest segregation energy by 0.04 eV on average (8% of the mean size, and at most 0.11 eV), and the change in the work of separation by 0.07 eV on average (8% of the mean size, and at most 0.18 eV). Harder searches on other potentials found a form over 0.05 eV lower, in the bulk or at the interface, in none of 20 random cases, and on the faces in 4 of 20. None of those tests had a compound wire or SiO2. ", "lab_check": "Too few measurements could be compared to pass or fail our segregation energies at interfaces. Against the only one, a loosely measured enthalpy at Al's interface with Al₂O₃, r²SCAN bound the guest too weakly, by 57% of the measured size.", "clean_interface": {"method": "r²SCAN", "surface_cells_of_wire_and_partner": [6, 5], "angle_between_their_shortest_lattice_vectors_deg": 19.5, "wire_strain_percent": 0, "partner_principal_strains_percent": [0.2, -1.8], "wire_thickness_A": 15.1, "partner_thickness_A": 9.4, "wire_atoms_in_a_full_layer": 12, "wire_atoms_added_at_the_interface": 0, "wires_outer_layers": [{"atoms": 12, "spacing_from_the_partners_first_layer_A": 2.3}], "pairs_across_the_interface": {"Ru-Ta": {"shortest_A": 2.49, "within_3.79_A": {"pairs_per_nm2": 57.9, "mean_A": 3.06}}}, "work_of_separation_J_m2": 5.22, "work_of_parting_one_layer_within_the_wire_J_m2": 4.83, "found_by": "learned potentials' searches over translations and the number of the wire's atoms, with the lowest forms relaxed in r²SCAN. The orientation and termination were chosen, and the interface was kept sharp."}, "in_the_perfect_crystal": [{"form": "interstitial", "r²SCAN": {"nearest_site_of_the_clean_cell_A": 1.89, "guest_to_neighbours_A": {"Ru": [2.0, 2.01, 2.01, 2.01, 2.01, 2.01]}, "guest_Voronoi_volume_A3": 8.1, "largest_move_of_the_host_A": 0.12, "guest_Bader_charge_e": -1.13}}, {"form": "interstitial", "r²SCAN": {"nearest_site_of_the_clean_cell_A": 1.5, "guest_to_neighbours_A": {"Ru": [1.84, 1.87, 1.87, 1.87]}, "guest_Voronoi_volume_A3": 9.5, "largest_move_of_the_host_A": 0.33, "guest_Bader_charge_e": -0.99, "above_the_lowest_eV": 0.19}}], "at_the_interface": [{"form": "interstitial, 1.5 Å from the plane, towards the Ta", "such_places_per_nm2": 2.63, "r²SCAN": {"nearest_site_of_the_clean_cell_A": 1.66, "guest_to_neighbours_A": {"Ta": [2.01, 2.02, 2.05, 2.16, 2.19]}, "guest_Voronoi_volume_A3": 10.6, "largest_move_of_the_host_A": 0.36, "guest_Bader_charge_e": -1.72, "segregation_energy_eV": -3.8}}, {"form": "interstitial, 1.4 Å from the plane, towards the Ta", "such_places_per_nm2": 2.63, "r²SCAN": {"nearest_site_of_the_clean_cell_A": 1.65, "guest_to_neighbours_A": {"Ta": [2.01, 2.01, 2.08, 2.14, 2.19]}, "guest_Voronoi_volume_A3": 10.4, "largest_move_of_the_host_A": 0.36, "guest_Bader_charge_e": -1.73, "segregation_energy_eV": -3.67}}, {"form": "interstitial, 1.4 Å from the plane, towards the Ta", "such_places_per_nm2": 2.63, "r²SCAN": {"nearest_site_of_the_clean_cell_A": 1.65, "guest_to_neighbours_A": {"Ta": [2.0, 2.0, 2.1, 2.15, 2.18], "Ru": [2.72, 3.35]}, "guest_Voronoi_volume_A3": 10.4, "largest_move_of_the_host_A": 0.36, "guest_Bader_charge_e": -1.73, "segregation_energy_eV": -3.59}}, {"form": "interstitial, on the plane", "such_places_per_nm2": 2.63, "r²SCAN": {"nearest_site_of_the_clean_cell_A": 1.76, "guest_to_neighbours_A": {"Ru": [2.0, 2.04, 2.08], "Ta": [2.07, 2.17, 2.24]}, "guest_Voronoi_volume_A3": 9.7, "largest_move_of_the_host_A": 0.33, "guest_Bader_charge_e": -1.41, "segregation_energy_eV": -2.52}}, {"form": "interstitial, on the plane", "such_places_per_nm2": 2.63, "r²SCAN": {"nearest_site_of_the_clean_cell_A": 1.87, "guest_to_neighbours_A": {"Ru": [2.0, 2.01, 2.11], "Ta": [2.09, 2.12, 2.21]}, "guest_Voronoi_volume_A3": 9.4, "largest_move_of_the_host_A": 0.24, "guest_Bader_charge_e": -1.43, "segregation_energy_eV": -2.51}}, {"form": "interstitial, on the plane", "such_places_per_nm2": 2.63, "r²SCAN": {"nearest_site_of_the_clean_cell_A": 1.67, "guest_to_neighbours_A": {"Ru": [1.99, 2.04, 2.13], "Ta": [2.04, 2.22, 2.26]}, "guest_Voronoi_volume_A3": 9.7, "largest_move_of_the_host_A": 0.32, "guest_Bader_charge_e": -1.41, "segregation_energy_eV": -2.32}}], "lowest_form": {"segregation_energy_eV": {"r²SCAN": -3.8, "PBEsol": -3.61, "RPBE": -3.52}, "agreement": "The methods agree on the sign. In r²SCAN, PBEsol and RPBE the interface binds the guest. They span 0.28 eV, or 7% of the largest."}, "cohesion": {"method": "The cell is parted between its two materials by 13 Å of vacuum, with a dipole correction, and relaxed. The change in the work of separation is the guest's energy on the faces less that in its lowest form at the interface (Rice and Wang's measure), so a positive one strengthens it and a negative one embrittles it. This is ideal brittle parting, with no plasticity, and it matters only as far as the guest gathers there. r²SCAN relaxed 4 of the potential's forms on the faces. The two materials stay joined at the cell's second interface.", "lab_check": "This sort missed its lab check, of the sign of a guest's effect on adhesion. With the guest in the lowest form that counted on either face, r²SCAN (in some cases r²SCAN+rVV10) had the right sign in 12 of 13 cases where it lowers a measured adhesion, and in 6 of 11 where it raises one (3 of 11 before we found values on oxides' faces unsound, and stopped counting them). With the guest kept on the wire's face those were 9 of 13 and 9 of 11. Most of the measurements are loose, and a bare face can be far more reactive than a real one.", "doubts": ["Some of these results are doubtful; see the notes after them."], "with_the_guest_on_the_face_of_the_wire": {"form": "added, 1.0 Å beyond the outermost plane of the face of Ru", "r²SCAN": {"guest_to_neighbours_A": {"Ru": [1.91, 1.91, 1.91]}, "largest_move_of_the_host_A": 0.11, "guest_Bader_charge_e": -0.92, "change_in_work_function_eV": 0.11, "segregation_energy_eV": -3.07}, "change_in_work_of_separation_eV_per_guest": {"r²SCAN": 0.72, "PBEsol": 0.6, "RPBE": 0.53}, "at_this_coverage": {"r²SCAN": {"J_m2": 0.15, "percent_of_the_clean_work": 2.9}}, "agreement": "The methods agree on the sign. In r²SCAN, PBEsol and RPBE it raises the work of this parting, which isn't the easiest. They span 0.19 eV, or 26% of the largest."}, "with_the_guest_on_the_face_of_the_other_material": {"form": "added, 0.3 Å beyond the outermost plane of the face of Ta", "r²SCAN": {"guest_to_neighbours_A": {"Ta": [2.0, 2.01, 2.22, 2.22, 2.49]}, "largest_move_of_the_host_A": 0.35, "guest_Bader_charge_e": -1.72, "change_in_work_function_eV": -0.14, "segregation_energy_eV": -5.07}, "change_in_work_of_separation_eV_per_guest": {"r²SCAN": -1.27, "PBEsol": -1.11, "RPBE": -1.19}, "at_this_coverage": {"r²SCAN": {"J_m2": -0.27, "percent_of_the_clean_work": -5.1}}, "agreement": "The methods agree on the sign. In r²SCAN, PBEsol and RPBE it lowers the work of separation of the interface. They span 0.16 eV, or 13% of the largest."}, "notes_on_the_results": {"doubts": ["The clean Ru parts more easily within itself, so this isn't where the joint would break, and its own atoms may also gain by staying on the other face."]}}, "structure": {"about": "The lowest form at the interface, relaxed in r²SCAN, in Å, from the guest outwards. The interface is normal to z.", "cell": [[-4.056, 7.026, 0.0], [-6.76, -7.026, 0.0], [-0.544, -0.341, 24.447]], "atoms": "N 0.00 0.00 0.00; Ta -1.79 0.81 -0.42; Ta 1.77 -0.88 -0.42; Ta 0.00 -0.02 2.05; Ta 0.98 1.90 -0.34; Ta -0.88 -1.97 -0.36; Ru -0.95 0.21 -2.78; Ru 1.75 0.28 -2.71; Ru 0.40 -2.17 -2.65; Ta -2.46 -1.42 2.03; Ta 2.47 1.38 2.05; Ta -0.53 2.78 2.06; Ta 0.56 -2.82 2.05; Ru 0.29 2.64 -2.63; Ta -3.01 1.40 2.04; Ta 3.03 -1.45 2.04; Ta 3.90 0.80 -0.33; Ta -1.95 3.48 -0.34; Ru -2.38 -2.05 -2.62; Ta -4.01 -0.75 -0.36; Ru -2.40 2.53 -2.69; Ru -3.67 0.30 -2.67; Ru 3.03 -2.09 -2.68; Ta -1.51 0.68 4.40; Ta 1.49 -0.73 4.40; Ru 2.99 2.51 -2.63; Ta -3.33 -3.46 -0.36; Ta 0.44 4.87 -0.37; Ta 0.93 2.07 4.37; Ta -0.94 -2.12 4.35; Ta -0.37 -4.91 -0.32; Ru 0.38 1.03 -4.82; Ta 1.89 4.20 2.01; Ta -1.88 -4.21 2.03; Ru -0.99 -1.36 -4.80; Ru 4.51 0.15 -2.66; Ru -1.08 -4.39 -2.66; Ru 1.71 -1.33 -4.80; Ru -2.32 1.00 -4.83; Ta -5.42 0.00 2.04; Ru 3.10 1.00 -4.81; Ru 1.75 4.86 -2.67; Ta 3.92 0.66 4.38; Ta -3.94 -0.70 4.37; Ru -1.01 3.36 -4.81; Ta -2.03 3.49 4.38; Ru 0.34 -3.68 -4.81; Ru 1.70 3.34 -4.80; Ru -3.70 -1.32 -4.80; Ru -2.37 -3.66 -4.79; Ta 0.43 4.88 4.35; Ta -3.39 -3.53 4.36; Ta -0.44 -4.92 4.37; Ta -0.04 -0.01 6.74; Ru -0.98 0.22 -6.92; Ru 1.72 0.23 -6.91; Ru 0.37 -2.11 -6.91; Ta 2.38 1.32 6.72; Ta -2.40 -1.42 6.73; Ta 0.60 -2.88 6.69; Ta -0.64 2.83 6.72; Ru 0.36 2.58 -6.91; Ru 0.37 5.68 -4.80; Ta -3.03 1.32 6.72; Ta 3.00 -1.42 6.73; Ru -2.34 -2.11 -6.90; Ru -2.34 2.57 -6.91; Ru -0.99 -6.00 -4.80; Ru -3.69 0.23 -6.91; Ru 3.07 -2.11 -6.91; Ru 3.07 2.57 -6.91; Ta 1.95 4.15 6.69; Ta -1.99 -4.20 6.72; Ru 4.43 0.22 -6.91; Ru -1.00 -4.45 -6.91; Ru 1.72 4.91 -6.91; Ta -5.45 -0.01 6.74; Ru 1.24 -0.17 9.00; Ru 0.37 1.01 -9.05; Ru -1.54 -0.06 9.02; Ru -0.98 -1.33 -9.04; Ru -0.05 2.16 9.05; Ru -0.26 -2.40 8.99; Ru 1.72 -1.33 -9.05; Ru -2.34 1.01 -9.05; Ru 3.07 1.01 -9.05; Ru 2.59 2.32 9.03; Ru 2.50 -2.50 9.03; Ru -0.98 3.35 -9.05; Ru -2.81 2.32 9.03; Ru 0.37 -3.67 -9.05; Ru -2.91 -2.50 9.03; Ru 1.72 3.35 -9.05; Ru 3.87 -0.06 9.02; Ru -3.69 -1.33 -9.05; Ru -4.17 -0.17 9.00; Ru -2.34 -3.68 -9.05; Ru 1.10 4.63 8.99; Ru -1.41 -4.86 9.05; Ru 0.37 5.69 -9.05; Ru -0.98 -6.02 -9.05; Ru -0.15 0.65 11.16; Ru -0.98 0.23 -11.19; Ru 1.74 0.22 -11.19; Ru 1.17 -1.68 11.15; Ru -1.54 -1.66 11.15; Ru 0.37 -2.10 -11.18; Ru 2.54 0.69 11.15; Ru 0.39 2.56 -11.18; Ru -2.87 0.69 11.15; Ru -2.33 -2.11 -11.19; Ru 1.20 3.02 11.16; Ru -1.49 3.00 11.18; Ru -2.32 2.57 -11.19; Ru -3.67 0.22 -11.19; Ru 3.08 -2.11 -11.19; Ru -0.16 -4.00 11.16; Ru 3.09 2.57 -11.19; Ru 4.43 0.23 -11.19; Ru -4.23 -1.68 11.15; Ru -0.97 -4.46 -11.18; Ru -2.84 -4.02 11.17; Ru 1.72 4.92 -11.19; Ru -0.19 5.37 11.15; Ru -1.51 -6.37 11.16"}, "run_times": ["relaxations with the learned potential PET-MAD, which propose the guest's sites, 3 runs (96 to 124 atoms): 81 to 154 s each on 16 vCPUs (AMD EPYC, Intel Xeon).", "r²SCAN relaxation, 12 runs (96 to 125 atoms): 80 to 980 s each on 8 vCPUs (AMD EPYC, Intel Xeon).", "r²SCAN single point, with a search for lower electronic states, in the DFT code, 3 runs (96 to 97 atoms): 664 to 996 s each on 8 vCPUs (AMD EPYC).", "PBEsol stresses of the perfect crystal, for its lattice, in the DFT code (2 atoms): 13 s on 16 vCPUs (AMD EPYC).", "PBEsol single point, with a search for lower electronic states, in the DFT code, 2 runs (96 to 97 atoms): 510 to 578 s each on 8 vCPUs (AMD EPYC).", "RPBE stresses of the perfect crystal, for its lattice, in the DFT code (2 atoms): 13 s on 16 vCPUs (AMD EPYC).", "RPBE single point, with a search for lower electronic states, in the DFT code, 2 runs (96 to 97 atoms): 440 to 588 s each on 8 vCPUs (AMD EPYC).", "r²SCAN single point, with a search for lower electronic states, in the DFT code, 10 runs (124 to 125 atoms): 1,202 to 5,841 s each on 16 vCPUs (AMD EPYC, Intel Xeon, Intel Xeon 6975P-C).", "PBEsol single point, with a search for lower electronic states, in the DFT code, 2 runs (124 to 125 atoms): 25 to 30 s each on one H200.", "RPBE single point, with a search for lower electronic states, in the DFT code, 2 runs (124 to 125 atoms): 27 s each on one H200.", "r²SCAN relaxation (124 atoms): 16 s on one H200.", "r²SCAN relaxation, 4 runs (125 atoms): 454 to 3,346 s each on 16 vCPUs (AMD EPYC, Intel Xeon).", "r²SCAN relaxation (124 atoms): 23 s on one H100.", "PBEsol single point, with a search for lower electronic states, in the DFT code, 3 runs (124 to 125 atoms): 2,478 to 2,520 s each on 16 vCPUs (Intel Xeon).", "RPBE single point, with a search for lower electronic states, in the DFT code, 3 runs (124 to 125 atoms): 943 to 2,969 s each on 16 vCPUs (AMD EPYC, Intel Xeon)."]}